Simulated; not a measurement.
{"formula": "Y3Ir2PtZn3", "space_group": "P-62m", "property": "relaxed structure and formation energy", "method": {"name": "r²SCAN", "program": "our DFT code", "known_error": "On alloys and other crystals with few anions or none in our tests, it missed measured formation enthalpies by 0.05 eV per atom and volumes by 1.5% on average. Its competing phases and elements may have used any of our builds. Put on one zero, their energies agreed within 0.13 meV per atom in nine of ten, but about one magnetic run in fifty ended in another state."}, "notes": ["A learned potential took the relaxation's first steps, and DFT finished it. No distortion of lower symmetry was looked for, except any that an order of spins or orbitals brings, so the crystal may be unstable against one.", "The values with spin–orbit coupling rest on a further run, with no atom moved. All the others leave it out. In our tests on six compounds, our DFT code and VASP differed by 0.01 eV per atom on average in the coupling's effect on the formation energy.", "The hull is built from a list of measured and predicted phases of these elements, in the same method. Most of those were relaxed by a learned potential and then loosely by DFT, which in a few left the potential's cell as it was.", "In our tests the cohesive energies of 22 transition metals missed by 0.4 eV per atom on average, and a compound carries its elements' errors in proportion.", "The states at the Fermi level are averaged over about 0.1 eV.", "The formation energy is relative to hcp Y (ferromagnetic in r²SCAN, unlike the real metal; the moments lower that metal by about 40 meV per Y atom), fcc Ir, fcc Pt and hcp Zn.", "Our list of phases has no other structure of this formula, so none was compared."], "values": {"formation_energy_eV_per_atom": -0.833, "energy_above_hull_meV_per_atom": 13, "cohesive_energy_eV_per_atom": 4.91, "band_gap_eV": 0.0, "states_at_fermi_level_per_eV_per_atom": 0.56, "unenhanced_sommerfeld_coefficient_mJ_per_K2_per_mol_of_atoms": 1.32, "density_g_per_cm3": 10.09, "volume_Å3_per_atom": 19.06, "magnetic_order": "none", "formation_energy_with_spin_orbit_eV_per_atom": -0.811, "band_gap_with_spin_orbit_eV": 0.0, "states_at_fermi_level_with_spin_orbit_per_eV_per_atom": 0.56, "dimensions_of_bonding": 3, "is_polar": false, "nearest_neighbours_Å": {"Pt–Zn": 2.65, "Ir–Zn": 2.72, "Y–Ir": 2.9}, "neighbours": {"Y": "4 Ir at 2.90 Å, 1 Pt at 2.93 Å and 6 Zn (2 at 3.10 and 4 at 3.21 Å)", "Ir": "3 Zn at 2.72 Å and 6 Y at 2.90 Å", "Pt": "6 Zn at 2.65 Å and 3 Y at 2.93 Å", "Zn": "2 Pt at 2.65 Å, 2 Ir at 2.72 Å, 6 Y (2 at 3.10 and 4 at 3.21 Å) and 2 Zn at 3.14 Å"}, "shortest_distances_of_other_pairs_Å": {"Y–Y": 3.76, "Ir–Ir": 3.86, "Pt–Pt": 3.86}, "lowest_mixture_of_other_formulas": [{"formula": "YIrZn", "space_group": "Pnma", "share_of_atoms": 0.667, "formation_energy_eV_per_atom": -0.75, "structure_is_by_analogy": true}, {"formula": "YPtZn", "space_group": "Pnma", "share_of_atoms": 0.333, "formation_energy_eV_per_atom": -1.04, "structure_is_by_analogy": true}], "energy_above_that_mixture_meV_per_atom": 13}, "structure": {"cell": {"a": 7.161, "c": 3.864}, "sites": [["Y", "3f", 0.4086, 0, 0], ["Ir", "2d", "1/3", "2/3", 0.5], ["Pt", "1a", 0, 0, 0], ["Zn", "3g", 0.7469, 0, 0.5]], "relaxed_in": "r²SCAN", "before_relaxation": {"source": "a calculated one from the Open Quantum Materials Database", "space_group": "P-62m", "cell": {"a": 7.18, "c": 3.913}, "sites": [["Y", "3f", 0.4094, 0, 0], ["Ir", "2d", "1/3", "2/3", 0.5], ["Pt", "1a", 0, 0, 0], ["Zn", "3g", 0.7484, 0, 0.5]]}}, "notes_on_the_results": {"notes": ["No lower state came from starting with parallel or opposed spins."]}, "run_times": {"relaxation_and_ground_state": ["The learned potential PET-MAD, first guess at the structure, which DFT may not use (9 atoms): 14 s on 4 vCPUs (AMD EPYC).", "Our DFT code, r²SCAN single point, 11 runs: from 9 s (9 atoms, 225 k-points, light settings) to 51 s (18 atoms, 5×5×5 k-mesh, spin-polarised, light settings) on 4 vCPUs (AMD EPYC), summing to 4.2 min.", "Our DFT code, r²SCAN single point (18 atoms, 162 k-points, spin-polarised, light settings): 24 s on 16 vCPUs (AMD EPYC).", "Our DFT code, r²SCAN relaxation (9 atoms, 270 k-points, 5 steps): 23 s on 4 vCPUs (AMD EPYC).", "Our DFT code, r²SCAN single point with band energies (9 atoms, 360 k-points, bands at 128 k-points): 10 s on 16 vCPUs (AMD EPYC).", "Our DFT code, r²SCAN single point with density of states (9 atoms, 128 k-points, 1,024-point k-mesh for the density of states): 21 s on 4 vCPUs (AMD EPYC).", "Our DFT code, r²SCAN+SOC single point with density of states (9 atoms, 128 k-points, 1,024-point k-mesh for the density of states): 27 s on 16 vCPUs (AMD EPYC).", "Together these used 37 vCPU-minutes."]}}